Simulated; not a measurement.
{"series": "Capture at the (+2/+1) level of Ag_Zn in wurtzite ZnO, alone and with a neighbouring defect", "what_changes": "the neighbour", "about": "These values are gathered from the members' own records, and the series may have further members that aren't given here. A pair of members is compared in the methods that have both. The methods disagree on it if two put it in opposite orders, each by more than any stated margin, and it's otherwise too close to tell if one is within that margin. Signs are counted likewise. A percentage is null where the mean size is within the margin. Agreement between methods doesn't show that they're right.", "quantities": [{"quantity": "the level above the valence band, in eV", "methods_and_checks": ["DFT, in supercells of 120 to 224 sites, with the screened hybrid HSE06, r²SCAN with 1/ε∞ of exact exchange (DD-r²SCAN), the middle-range hybrid HISS and plain r²SCAN. Each has its own band edges and its own curves, along the line between the two charges' minima. A small v is a vacancy. HSE06's levels passed their lab check, missing 55 measured ones, mostly in Si, Ge and GaN, by 0.13 eV on average (10% of the gap), while HISS's and r²SCAN's failed it. HSE06's differences within a host missed by 0.14 eV, nearly their own mean size, its only three in oxides were about 0.4 eV too shallow, and no gate oxide or silicon nitride was checked."], "members": [{"member": "Ag_Zn–v_O", "note": "Its own record has further notes. It's outside the gap in r²SCAN.", "HSE06": 0.25, "DD-r²SCAN": 0.64, "HISS": 0.59, "r²SCAN": -0.45}, {"member": "Ag_Zn–N_O", "note": "+1 is never the stable charge.", "HSE06": 1.3, "DD-r²SCAN": 1.82, "HISS": 1.99}, {"member": "Ag_Zn–Si_Zn", "note": "It's outside the gap in r²SCAN.", "HSE06": 0.39, "DD-r²SCAN": 0.74, "HISS": 0.69, "r²SCAN": -0.19}, {"member": "Ag_Zn–Sn_Zn", "note": "It's outside the gap in r²SCAN.", "HSE06": 0.42, "DD-r²SCAN": 0.78, "HISS": 0.74, "r²SCAN": -0.19}]}, {"quantity": "the mean of the two charges' relaxation energies, in eV", "methods_and_checks": ["DFT, in supercells of 120 to 224 sites, with the screened hybrid HSE06, r²SCAN with 1/ε∞ of exact exchange (DD-r²SCAN), the middle-range hybrid HISS and plain r²SCAN. Each has its own band edges and its own curves, along the line between the two charges' minima. A small v is a vacancy. These missed their lab check: 20 in HSE06, mostly in GaN, were too large by 0.17 eV on average (53% of their mean), as an offset and not a factor, though changes within a host were good to 28%."], "members": [{"member": "Ag_Zn–v_O", "note": "Its own record has further notes. HSE06's and r²SCAN's rest on an extended curve.", "HSE06": 0.89, "DD-r²SCAN": 0.9, "HISS": 1.01}, {"member": "Ag_Zn–N_O", "note": "+1 is never the stable charge.", "HSE06": 0.96, "DD-r²SCAN": 1.01, "HISS": 1.06}, {"member": "Ag_Zn–Si_Zn", "note": "r²SCAN's rests on an extended curve.", "HSE06": 0.76, "HISS": 0.89, "r²SCAN": 0.5}, {"member": "Ag_Zn–Sn_Zn", "note": "r²SCAN's rests on an extended curve.", "DD-r²SCAN": 0.83, "HISS": 0.93, "r²SCAN": 0.54}]}, {"quantity": "the classical barrier to capturing an electron, in eV, where the level is in the gap and the curves give one under 2.5", "methods_and_checks": ["DFT, in supercells of 120 to 224 sites, with the screened hybrid HSE06, r²SCAN with 1/ε∞ of exact exchange (DD-r²SCAN), the middle-range hybrid HISS and plain r²SCAN. Each has its own band edges and its own curves, along the line between the two charges' minima. A small v is a vacancy. These missed their lab check: half of 16 in HSE06 were 0.12 to 2.3 eV where the measured activation energy is under 0.09, so a high one doesn't show that the real capture is slow."], "members": [{"member": "Ag_Zn–v_O", "note": "Its own record has further notes."}, {"member": "Ag_Zn–N_O", "note": "+1 is never the stable charge. HSE06's, DD-r²SCAN's, HISS's and r²SCAN's rest on an extended curve.", "HSE06": 0.02, "DD-r²SCAN": 0.09, "HISS": 0.06, "r²SCAN": 0.01}, {"member": "Ag_Zn–Si_Zn"}, {"member": "Ag_Zn–Sn_Zn"}]}, {"quantity": "the classical barrier to capturing a hole, in eV, where the level is in the gap and the curves give one under 2.5", "methods_and_checks": ["DFT, in supercells of 120 to 224 sites, with the screened hybrid HSE06, r²SCAN with 1/ε∞ of exact exchange (DD-r²SCAN), the middle-range hybrid HISS and plain r²SCAN. Each has its own band edges and its own curves, along the line between the two charges' minima. A small v is a vacancy. These missed their lab check: half of 16 in HSE06 were 0.12 to 2.3 eV where the measured activation energy is under 0.09, so a high one doesn't show that the real capture is slow."], "members": [{"member": "Ag_Zn–v_O", "note": "Its own record has further notes. DD-r²SCAN's rests on an extended curve.", "DD-r²SCAN": 0.02, "HISS": 0.04}, {"member": "Ag_Zn–N_O", "note": "+1 is never the stable charge.", "HSE06": 0.04}, {"member": "Ag_Zn–Si_Zn", "note": "HISS's rests on an extended curve.", "HSE06": 0.04, "DD-r²SCAN": 0.0, "HISS": 0.01}, {"member": "Ag_Zn–Sn_Zn", "HSE06": 0.05, "DD-r²SCAN": 0.0, "HISS": 0.01}]}]}